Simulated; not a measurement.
{"formula": "Ce4PaP5", "space_group": "I4/m", "property": "magnetic ground state among collinear orders", "method": {"name": "r²SCAN", "program": "dft", "known_error": "On compounds of Ce, Yb and the actinides in our tests, it told rightly whether a magnet has a net moment or is an antiferromagnet in 29 of 41, and gave moments to 30 of 43 that have no magnetic order. Its competing phases and elements may have used any of our builds. Put on one zero, their energies agreed within 0.13 meV per atom in nine of ten, but about one magnetic run in fifty ended in another state."}, "notes": ["The moments are spins alone, and a site's is that within a sphere whose radius is about 0.4 of its atom's shortest bond.", "The values with spin–orbit coupling rest on a further run, with no atom moved and the spins started along c. All the others leave it out. A small change in Ce's spin doesn't show that the coupling matters little.", "Few compounds of Pa have been made, so a missing competing phase is likelier than usual.", "r²SCAN leaves the 4f electron of trivalent Ce at the Fermi level, which can make an insulator a metal. A partly filled 4f shell has several states in r²SCAN, and a calculation can end in one that is up to 0.1 eV per atom above the lowest.", "DFT can miss strong correlation in the 5f bands of protactinium, so the real states at the Fermi level may be quite different.", "r²SCAN can give a metal moments that are too large, or that the real one lacks, and can choose the wrong order.", "The moment on Ce is the spin alone, without the orbital moment, which opposes the spin and is usually larger."], "caution": "Some of these results are doubtful; see the notes after them.", "structure": {"cell": {"a": 9.251, "c": 5.853}, "sites": [["Ce", "8h", 0.199, 0.4024, 0], ["Pa", "2a", 0, 0, 0], ["P", "2b", 0, 0, 0.5], ["P", "8h", 0.0959, 0.7121, 0]], "relaxed_in": "r²SCAN", "starting_structure": "a calculated one from the Alexandria database"}, "values": {"magnetic_order": "antiferromagnetic", "kind_of_order_is_decided_in_this_method": false, "net_moment_μB_per_formula_unit": 0.0, "site_moments_μB": {"Ce": [0.89, -0.89], "Pa": [0.1, -0.1]}, "with_spin_orbit": {"sizes_of_spin_moments_μB": {"Ce": 0.86}}, "without_it_on_the_same_k_points": {"sizes_of_spin_moments_μB": {"Ce": 0.88}}, "list_of_orders": [{"order": "the ground state's order (spins opposed in none of the Ce–Ce pairs at 4.10 Å, all at 4.12 Å, none at 4.14 Å and all at 4.17 Å)", "energy_meV_per_magnetic_atom": -2.5}, {"order": "spins opposed in all of the Ce–Ce pairs at 4.10 Å, half at 4.12 Å, all at 4.14 Å and half at 4.17 Å", "energy_meV_per_magnetic_atom": -0.9}, {"order": "spins opposed in half of the Ce–Ce pairs at 4.10 Å, half at 4.12 Å, half at 4.14 Å and half at 4.17 Å", "energy_meV_per_magnetic_atom": -0.8}, {"order": "parallel spins", "energy_meV_per_magnetic_atom": 0}]}, "ground_state": {"method": "r²SCAN", "program": "dft", "energy_above_hull_meV_per_atom": 10}, "notes_on_the_results": {"notes": ["By their coarse meshes of k-points, the list's energies can be several meV off.", "The magnetic order is undecided, since the lowest states are too close to rank with confidence. One of them has a net moment of 4.1 μB per formula unit, and the values are for another. Spins are parallel out to 4.10 Å, and opposed in all of the Ce–Ce pairs at 4.12 Å and in none at 4.14 Å. The spins form alternating (001) layers, 2.9 Å apart.", "This is the lowest state found from 14 collinear starts. The list's distances and energies, per Ce, are from rougher runs with fewer k-points, on the structure relaxed from parallel spins. With the full k-points, and relaxed only where that promised a gain, this state lies 3.3 meV per Ce below parallel spins. Relaxing this order promised next to no gain, so its structure is the one to which the parallel start relaxed. The list leaves out further states, from +0.7 up."]}}